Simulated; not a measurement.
{"property": "binding of a point defect to a dislocation", "host": "GaAs", "host_structure": "zinc-blende", "dislocation": "90° Shockley partial", "burgers_vector": "1/6⟨112⟩, 2.31 Å long", "line": "⟨110⟩", "glide_plane": "{111}", "core": "As core", "form": "glide set, with the double-period reconstruction", "defect": "Bi in place of As", "series": ["Substitutes for As, and its vacancy, at the 90° Shockley partial (As core; double period) in GaAs, by defect", "Bi in place of As at the dislocations of GaAs, by dislocation"], "definition": "The defect's energy in the perfect crystal less that at its best place found at the core, each over the same cell without it, so that a positive value means attraction. The defect is defined by the atoms added and removed, and may take any shape. The main value has the Fermi level at the middle of each method's own gap, and on each side the charge that HSE06 makes stable there, among those found. The cores' own bands keep their filling.", "cell": "A periodic cell of 576 atoms, 16.0 Å long along the line, has two straight dislocations of opposite sign, joined by a ribbon of intrinsic stacking fault. Each lies 20 Å from the nearest other, and the cell was strained to cancel its mean stress, except along the line. The two cores are chemically unlike, and can carry opposite charges, which shifts each one's electrostatic potential. One dislocation takes the defect.", "method": "Plane-wave PAW DFT in our DFT code, at 0 K, with no vibrations or spin–orbit coupling. Every run has a cutoff of 330 eV (the middle of its fade, and below the program's default for many elements), with our DFT code's larger frozen core for As, and Gaussian smearing of 0.01 eV. r²SCAN relaxed the structures, at its own lattice. The values in HSE06 and a dielectric-dependent r²SCAN hybrid (8.6% exact exchange, which is 1/ε∞ in r²SCAN) are single points on those. Each supercell's energy follows our DFT code's search for lower electronic states, magnetic ones included. The reference is a perfect supercell of 576 atoms with the same length along the line. Forces are under 0.02 eV/Å, at the k-point (¼, ¼, ¼). Charged cells have Kumagai and Oba's correction, with r²SCAN's static permittivity (a mean of 13.7), and the two cells are aligned by the potential at the atoms farthest from the cores. A charge counts only where our own test finds its carriers bound to the defect, and not spread through the cell or along a core. A carrier that only a hybrid's own relaxation would trap is missed.", "search": "At the core the learned potential PET-MAD made 64 relaxations, from unlike sites and from random leaps. At each charge of the main search another learned potential relaxed 44 starts. DFT relaxed 27 structures: the lowest of those and some sites picked for their strain or bonding, and at other charges its own lowest and some with a bond opened. The perfect crystal was searched likewise, with 3 in DFT.", "known_errors": "This kind of calculation missed its small check against measurements. In Si, r²SCAN binds neutral O 44% and neutral B 90% more strongly than measured, and neutral Au 53% more weakly, though measurements average over sites. A weaker check of sites, mostly against images of nitride alloys, passed with 9 of 10: in eight cases in GaN, AlN and diamond (four from one experiment) r²SCAN puts the solute on the observed side of the core, as its size alone would, and in GaN it picks the dislocation that gathers more Al, but not the one that gathers more Mg. Binding energies in other hosts, and the charge levels, are unchecked. In 15 repeats, a cell with 1.8 times the atoms changed r²SCAN's binding by 0.025 eV (3%) on average, and by up to 0.08 eV (20%) for a charged dopant in GaAs. In 5, a longer line changed it by 0.016 eV (1%) on average. In 29 random cases, two searches from different seeds, one twice as wide and neither with exchanges of atoms, gave main values within 0.05 eV in 25. For a vacancy and an interstitial in SiC they differed by 0.6 and 0.7 eV (19 and 66%). In 6 cases the energy at some charge differed by over 0.1 eV, so the other charges and the levels are less sure. On 67 bindings in 14 semiconductors, r²SCAN in VASP differed by 0.024 eV (2%) on average, and at most by 0.18 eV (43%), for Cu in InP. That leaves out five in which VASP ended in another spin state, and those in which it gave no value. In 58 tests of r²SCAN, PBEsol and RPBE on small cells, these settings gave forces within 0.5% of those at 600 eV with the default cores.", "charge": {"at_the_core": 0, "in_the_perfect_crystal": 0}, "binding_energy_eV": {"r²SCAN": 0.54, "HSE06": 0.52, "dielectric-dependent r²SCAN hybrid": 0.53}, "agreement": "All find attraction. They span 0.02 eV, or 4% of their mean size.", "by_charge": {"+2": {"r²SCAN at the core": "leaves holes in a band", "r²SCAN in the perfect crystal": "leaves holes in a band"}, "0": {"r²SCAN at the core": "3 Ga + 1 As at 2.65–2.75 Å, 0.0 μB", "r²SCAN in the perfect crystal": "4 Ga at 2.64 Å, 0.0 μB", "binding_eV": {"r²SCAN": 0.54, "HSE06": 0.52}}, "−1": {"r²SCAN at the core": "3 Ga + 1 As at 2.65–2.77 Å, 1.0 μB, but not stable while the clean core is neutral, so the core itself may hold these carriers", "r²SCAN in the perfect crystal": "not calculated"}, "−2": {"r²SCAN at the core": "3 Ga + 2 As at 2.66–3.17 Å, 0.0 μB, but not stable while the clean core is neutral, so the core itself may hold these carriers", "r²SCAN in the perfect crystal": "leaves electrons in a band"}, "−3": {"r²SCAN at the core": "3 Ga + 2 As at 2.65–3.20 Å, 1.0 μB, but not stable while the clean core is neutral, so the core itself may hold these carriers", "r²SCAN in the perfect crystal": "not calculated"}}, "charge_levels": {"about": "Transitions between the charges that count, in eV above the perfect crystal's valence edge, so with no shallow, hydrogen-like ones. HSE06 has only the charges that r²SCAN makes stable in or near its gap, at the core or in the crystal. The core's are given only within the window in which the clean core stays neutral, as judged by the clean array's bands and by opening a bond to trap two carriers. Here it's narrowed by a deeper trap, which separate runs found by relaxing a guest's charged form without the guest.", "r²SCAN": {"crystal's_gap": 0.96, "in_the_perfect_crystal": "none found", "window": [0.2, 0.51], "at_the_core": "none found", "binding_eV_with_the_Fermi_level_at_the_window's_ends": [0.54, 0.54]}, "HSE06": {"crystal's_gap": 1.36, "in_the_perfect_crystal": "none found", "window": [0.25, 0.78], "at_the_core": "none found", "binding_eV_with_the_Fermi_level_at_the_window's_ends": [0.52, 0.52]}}, "by_place": {"about": "r²SCAN's binding at each unlike place that it relaxed, with the charge 0 there and in the perfect crystal.", "columns": ["x from the core's middle (Å)", "y", "the clean site's volume (% over the crystal's)", "nearest atoms", "binding (eV)"], "rows": [[-0.3, -0.5, 2.9, "3 Ga + 1 As at 2.65–2.75 Å", 0.54], [0.8, -0.5, 1.9, "3 Ga + 1 As at 2.65–2.75 Å", 0.49], [3.1, -0.5, 5.3, "3 Ga + 1 As at 2.65–2.75 Å", 0.45], [0.3, 2.9, 6.9, "4 Ga at 2.67–2.72 Å", 0.39], [-9.1, 9.5, 0.2, "4 Ga at 2.64–2.65 Å", 0.02, "between the dislocations"], [-2.1, -3.9, -6.0, "4 Ga at 2.59–2.62 Å", -0.42]]}, "structures_in_r²SCAN": {"about": "Of the main states. Atoms are given in Å from the guest, with z along the line, and at the core y normal to {111}. The crystal's nearest neighbours are 2.45 Å apart. A Löwdin charge depends on its basis, and suits only a comparison of the two places.", "clean_core": {"period_ang": 8.02, "in_8.02_ang_of_line": {"rings_of_3_4_5_or_7_atoms": {"5": 4, "7": 8}, "atoms_without_their_four_usual_neighbours": {"As bonded to 1 As and 3 Ga": 4}}, "shortest_and_longest_bonds_ang": {"Ga–As": [2.39, 2.58], "As–As": [2.51, 2.51]}, "least_and_greatest_bond_angle_deg": [94, 133]}, "at_the_core": {"ang_from_the_core's_middle": 0.6, "side": "the extra half-plane's (compressed)", "clean_site's_Voronoi_volume_percent_over_the_crystal's": 2.9, "clean_site's_neighbours": {"As": 1, "Ga": 3}, "electron's_potential_energy_at_the_clean_site_over_the_far_atoms'_eV": -0.81, "nearest_atoms": "3 Ga + 1 As at 2.65–2.75 Å", "ang_off_its_site": 0.12, "host_atoms_that_moved_over_0.3_bonds": 0, "Lowdin_charge_e": 0.33, "moment_added_to_the_cell_muB": 0.0, "atoms": ["Bi 0.00 0.00 0.00", "Ga 1.40 1.18 1.91", "Ga 0.44 -2.61 -0.57", "Ga -0.26 1.10 -2.48", "As -2.54 -0.01 1.06", "As 3.55 0.14 1.21", "As -2.50 0.15 -2.82", "As 0.66 3.50 1.43", "As -1.83 -3.33 -0.75", "Ga -3.65 1.01 -0.84", "As 1.62 -3.29 1.42", "Ga -2.87 -2.41 1.24", "As 1.21 -0.03 4.06", "As 1.16 -0.03 -4.08", "Ga 0.61 -2.41 3.46", "Ga -0.70 4.22 -0.63", "As 0.44 3.45 -2.67"]}, "in_the_perfect_crystal": {"nearest_atoms": "4 Ga at 2.64 Å", "ang_off_its_site": 0.0, "host_atoms_that_moved_over_0.3_bonds": 0, "Lowdin_charge_e": 0.2, "moment_added_to_the_cell_muB": 0.0, "relaxation_volume_from_the_cell's_pressure_ang3": 15.7, "atoms": ["Bi 0.00 0.00 0.00", "Ga -1.25 0.88 2.15", "Ga -1.25 0.88 -2.15", "Ga 0.00 -2.64 0.00", "Ga 2.49 0.88 0.00", "As 0.00 0.00 4.05", "As 0.00 0.00 -4.05", "As 3.52 0.00 2.03", "As 1.17 -3.32 2.03", "As 3.52 0.00 -2.03", "As 1.17 -3.32 -2.03", "As 2.35 3.32 0.00", "As -2.35 -3.32 0.00", "As -3.52 0.00 -2.03", "As -1.18 3.32 -2.03", "As -1.18 3.32 2.03", "As -3.52 0.00 2.03"]}}, "run_times": ["r²SCAN relaxation of the host alone in the dipole's cell, with a search for lower electronic states, in our DFT code (576 atoms): 49 s on one H100.", "a search of a defect's sites and shapes, with the learned potential PET-MAD, 2 runs (576 atoms): 198 to 281 s each on 16 vCPUs (AMD EPYC).", "r²SCAN relaxation of the defect in the dipole's cell, with a search for lower electronic states, in our DFT code, 27 runs (576 atoms): 47 to 133 s each on one H100.", "relaxations with a learned potential, and not DFT, 8 runs (576 atoms): 4 to 18 s each on one shared H100.", "r²SCAN relaxation of the host after the guest has left, in the dipole's cell, with a search for lower electronic states, in our DFT code, 2 runs (576 atoms): 80 s each on one H100.", "HSE06 single point of the defect in the dipole's cell, with a search for lower electronic states, in our DFT code, 3 runs (576 atoms): 102 to 111 s each on one H100.", "HSE06 single point of the host alone in the dipole's cell, with a search for lower electronic states, in our DFT code (576 atoms): 87 s on one H200.", "r²SCAN relaxation of carriers that the clean core traps, in the dipole's cell, with a search for lower electronic states, in our DFT code, 2 runs (576 atoms): 57 to 72 s each on one H200.", "HSE06 single point of carriers that the clean core traps, in the dipole's cell, with a search for lower electronic states, in our DFT code (576 atoms): 92 s on one H200.", "dielectric-dependent r²SCAN hybrid single point of the defect in the dipole's cell, with a search for lower electronic states, in our DFT code (576 atoms): 129 s on one H100.", "dielectric-dependent r²SCAN hybrid single point of the host alone in the dipole's cell, with a search for lower electronic states, in our DFT code (576 atoms): 120 s on one H200.", "r²SCAN relaxation of the host alone in the perfect supercell, with a search for lower electronic states, in our DFT code (576 atoms): 41 s on one H100.", "r²SCAN relaxation of the defect in the perfect supercell, with a search for lower electronic states, in our DFT code, 3 runs (576 atoms): 45 to 57 s each on one H200.", "HSE06 single point of the defect in the perfect supercell, with a search for lower electronic states, in our DFT code (576 atoms): 88 s on one H200.", "HSE06 single point of the host alone in the perfect supercell, with a search for lower electronic states, in our DFT code (576 atoms): 87 s on one H200.", "dielectric-dependent r²SCAN hybrid single point of the defect in the perfect supercell, with a search for lower electronic states, in our DFT code (576 atoms): 126 s on one H100.", "dielectric-dependent r²SCAN hybrid single point of the host alone in the perfect supercell, with a search for lower electronic states, in our DFT code (576 atoms): 114 s on one H200."]}